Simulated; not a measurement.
{"formula": "AgMgF6", "space_group": "P-31c", "property": "relaxed structure and formation energy", "method": {"name": "r²SCAN", "program": "dft", "known_error": "On oxides and halides in our tests, it missed measured formation enthalpies by 0.07 eV per atom and volumes by 1% on average. Its competing phases and elements may have used any of our builds. Put on one zero, their energies agreed within 0.13 meV per atom in nine of ten, but about one magnetic run in fifty ended in another state."}, "notes": ["A learned potential took the relaxation's first steps, and DFT finished it. No distortion of lower symmetry was looked for, except any that an order of spins or orbitals brings, so the crystal may be unstable against one.", "The hull is built from a list of measured and predicted phases of these elements, in the same method. Most of those were relaxed by a learned potential and then loosely by DFT, which in a few left the potential's cell as it was.", "In our tests the cohesive energies of 22 transition metals missed by 0.4 eV per atom on average, and a compound carries its elements' errors in proportion.", "The formation energy is relative to fcc Ag, hcp Mg and F₂ molecules.", "Our list of phases has no other structure of this formula, so none was compared.", "r²SCAN can choose the wrong magnetic order, or give one to a crystal that really has none."], "caution": "Some of these results are doubtful; see the notes after them.", "values": {"formation_energy_eV_per_atom": -1.988, "energy_above_hull_meV_per_atom": 40, "cohesive_energy_eV_per_atom": 3.22, "band_gap_eV": 0.63, "gap_is_direct": false, "least_direct_gap_eV": 0.65, "density_g_per_cm3": 4.2, "volume_Å3_per_atom": 12.15, "magnetic_order": "antiferromagnetic", "kind_of_order_is_decided_in_this_method": false, "net_moment_μB_per_formula_unit": 0.0, "dimensions_of_bonding": 3, "is_polar": false, "nearest_neighbours_Å": {"Ag–F": 1.98, "Mg–F": 2.0}, "neighbours": {"Ag": "6 F at 1.98 Å [AgF₆ octahedron]", "Mg": "6 F at 2.00 Å [MgF₆ octahedron]", "F": "1 Ag at 1.98 Å and 1 Mg at 2.00 Å"}, "shortest_distances_of_other_pairs_Å": {"Ag–Mg": 3.67}, "lowest_mixture_of_other_formulas": [{"formula": "Ag2MgF8", "space_group": "P2_1/c", "share_of_atoms": 0.688, "formation_energy_eV_per_atom": -1.894, "structure_is_by_analogy": true}, {"formula": "MgF2", "space_group": "P4_2/mnm", "share_of_atoms": 0.188, "formation_energy_eV_per_atom": -3.835, "structure_is_from": "the Materials Project"}, {"formula": "F2", "space_group": "C2/c", "share_of_atoms": 0.125, "formation_energy_eV_per_atom": -0.048, "structure_is_from": "the Materials Project"}], "energy_above_that_mixture_meV_per_atom": 40}, "structure": {"cell": {"a": 4.903, "c": 9.341}, "sites": [["Ag", "2b", 0, 0, 0], ["Mg", "2c", "1/3", "2/3", 0.25], ["F", "12i", 0.0088, 0.3315, 0.1244]], "relaxed_in": "r²SCAN", "before_relaxation": {"source": "a calculated one from the Alexandria database", "space_group": "P-31c", "cell": {"a": 5.017, "c": 9.441}, "sites": [["Ag", "2b", 0, 0, 0], ["Mg", "2c", "1/3", "2/3", 0.25], ["F", "12i", 0.0109, 0.3334, 0.1252]]}}, "notes_on_the_results": {"notes": ["Through its 6 F, Ag shares corners with 6 Mg. Through its 6 F, Mg shares corners with 6 Ag.", "The magnetic order is undecided, since the lowest states are too close to rank with confidence.", "The gap depends on the order: in r²SCAN and on the same k-points, another state, with a net moment of 1.0 μB per formula unit, has a gap that is 0.14 eV narrower.", "A distortion to a lower symmetry strains the crystal by up to 1.4% and shifts atoms by up to 0.09 Å, which is averaged out in the structure that is given. Before that averaging, Ag has 6 F (2 at 1.92, 2 at 1.94 and 2 at 2.08 Å).", "The band gap is indirect, from L to M. The least direct gap lies at a point near k = (0.46, −0.07, 0.14). Here k is in the reciprocal axes of the conventional cell.", "Without a U, the gap in r²SCAN of a compound with moments on an open d shell can be several times too narrow."]}, "run_times": {"relaxation_and_ground_state": ["The learned potential PET-MAD, first guess at the structure, which DFT may not use (16 atoms): 10 s on 4 vCPUs (Intel Xeon).", "r²SCAN single point, 5 runs (16 atoms): from 8 s (196 k-points, light settings) to 17 s (192 k-points, spin-polarised, light settings) on 4 vCPUs (AMD EPYC), summing to 58 s.", "r²SCAN single point, 24 runs (spin-polarised): from 7 s (16 atoms, 196 k-points, light settings) to 2.1 min (64 atoms, 192 k-points) on 16 vCPUs (AMD EPYC), summing to 8.2 min.", "r²SCAN relaxation, 2 runs (16 atoms, spin-polarised): 16 s (256 k-points, 6 steps) and 65 s (240 k-points, 14 steps) on 16 vCPUs (AMD EPYC).", "r²SCAN single point with band energies, 3 runs (16 atoms, 240 k-points, spin-polarised): from 24 s (bands at 34 k-points) to 84 s (bands at 370 k-points) on 16 vCPUs (AMD EPYC), summing to 2.3 min.", "Together these used 3.2 vCPU-hours."]}}